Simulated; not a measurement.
{"formula": "C20H10La2O18", "space_group": "P-1", "property": "effective masses", "method": {"name": "r²SCAN+rVV10 without spin–orbit coupling or phonons, as the bare bands' conductivity masses, averaged over each edge's carriers at 300 K", "program": "The DFT code and BoltzTraP2 26.3.1"}, "notes": ["A carrier's mass is the harmonic mean over directions.", "The distance to the next band is the least at one k-point, among the states within 0.1 eV of the edge.", "A density-of-states mass gives the effective density of states at 300 K, and can lie under the conductivity mass where a band isn't parabolic.", "Values are capped at 50 mₑ. A heavier mass is only rough, and the interpolation's noise can make it far too light.", "Coordinates of k are in the reciprocal axes of the conventional cell.", "The remaining notes are on the crystal's structure and ground state.", "The gap in r²SCAN+rVV10 is typically 20 to 30% too narrow, by our tests."], "caution": "Some of these results are doubtful; see the notes after them.", "structure": {"cell": {"a": 6.408, "b": 9.372, "c": 9.532, "alpha": 88.87, "beta": 75.1, "gamma": 76.92}, "sites": [["La", "2i", 0.1446, 0.0592, 0.2793], ["H", "2i", -0.0185, 0.5709, 0.7436], ["H", "2i", 0.2882, 0.0007, 0.7836], ["H", "2i", 0.198, 0.5651, 0.3783], ["H", "2i", 0.2785, 0.0719, 0.6365], ["H", "2i", 0.3127, 0.338, 0.9013], ["C", "2i", 0.1672, 0.6191, 0.8518], ["C", "2i", 0.293, 0.2804, 0.4228], ["C", "2i", 0.3306, 0.5369, 0.4322], ["C", "2i", 0.3379, 0.5593, 0.9295], ["C", "2i", 0.3433, 0.7946, 0.4148], ["C", "2i", 0.391, 0.8188, 0.9724], ["C", "2i", 0.3942, 0.4082, 0.9465], ["C", "2i", 0.4005, 0.3916, 0.4657], ["C", "2i", 0.4278, 0.6456, 0.4651], ["C", "2i", 0.444, 0.6535, 0.9833], ["O", "2i", 0.0853, 0.5206, 0.8014], ["O", "2i", 0.1086, 0.7516, 0.8356], ["O", "2i", 0.1463, 0.3215, 0.3534], ["O", "2i", 0.1477, 0.8648, 0.4789], ["O", "2i", 0.1902, 0.0331, 0.7209], ["O", "2i", 0.2332, 0.8915, 0.068], ["O", "2i", 0.3504, 0.1482, 0.4524], ["O", "2i", 0.4546, 0.8394, 0.3024], ["O", "2i", 0.4853, 0.1272, 0.1291]], "relaxed_in": "r²SCAN+rVV10", "starting_structure": "a measured one from the Crystallography Open Database"}, "values": {"electron_mass_mₑ": 11, "electron_masses_by_direction_mₑ": {"at 8° from [101]": 5.4, "at 26° from [1−10]": 17, "at 19° from [11−1]": 34}, "electron_density_of_states_mass_mₑ": 6.7, "effective_density_of_conduction_states_at_300_K_per_cm3": 4.4e+20, "conduction_bottom_at": "zone-boundary point k = (0.5, 0, 0)", "distance_to_the_next_conduction_band_eV": 0.16, "hole_mass_mₑ": 6.0, "hole_masses_by_direction_mₑ": {"along b": 2.1, "at 17° from the normal to the ab plane": "over 50", "at 21° from a": "over 50"}, "hole_density_of_states_mass_mₑ": 10, "effective_density_of_valence_states_at_300_K_per_cm3": 8.4e+20, "valence_top_at": "Γ", "distance_to_the_next_valence_band_eV": 0.19}, "ground_state": {"method": "r²SCAN+rVV10", "program": "dft", "energy_above_hull_meV_per_atom": 135, "magnetic_order": "none"}, "notes_on_the_results": {"notes": ["The valence band comes within 0.02 eV of its top at the zone-boundary point k = (0.5, 0, 0) too.", "Holes, whose edge lies at Γ: 2.06 mₑ along b, 120 at 17° from the normal to the ab plane and 220 at 21° from a, with a harmonic mean of 6.03. Their band comes within 0.02 eV of that edge at the zone-boundary point k = (0.5, 0, 0), where the gap counts as direct. Their density-of-states mass, with all bands and valleys, is 10.4 mₑ. At the edge's own wavevector, the next band lies 0.43 eV lower. Among the states within 0.1 eV of the edge, that vertical distance falls to about 0.19 eV."], "on_the_method": {"known_error": "We have no test on bands as narrow as its electrons' and holes', whose masses depend strongly on the functional, and whose real carriers often hop as small polarons."}}, "run_times": {"this_property": ["r²SCAN+rVV10 single point with band energies, 6 runs (50 atoms, 24 k-points): from 14 s (bands at 1 k-point) to 85 s (bands at 320 k-points) on 16 vCPUs (AMD EPYC), summing to 4.0 min.", "BoltzTraP2, band interpolation and Boltzmann transport (50 atoms, 5 bands, 352 irreducible k-points): 5 s on 4 vCPUs (AMD EPYC).", "Together these used 65 vCPU-minutes."]}}